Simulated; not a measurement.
{"title": "The residual resistivity of Ta (bcc) with Ir on sites of Ta, 12.0 for each 100 of all its sites", "composition, at.%": {"Ta": 88.0, "Ir": 12.0}, "the perfect crystal": "Ta (bcc), Im-3m (229)", "series": ["The residual resistivity of Ta (bcc) with Ir on sites of Ta", "The residual resistivity of Ta (bcc) with defects, about 12 for each 100 of all the crystal's sites", "The residual resistivity of metals with Ir on sites of the host, about 12 for each 100 of all the crystal's sites"], "method": "The Kubo–Greenwood formula, summed by our own script on the levels and velocities of plane-wave PAW DFT in VASP 6.6.1, in r²SCAN, PBEsol and LDA, all on structures that PBEsol relaxed at 400 eV on 2×2×2 k-points. Each method has one self-consistent run on each cell, on 8 other inequivalent k-points, at 400 eV, with a Gaussian smearing of 0.1 eV and the PBE PAW datasets Ta and Ir. The runs have no spin, and no moments were tried. A periodic cell conducts perfectly by itself, so each one's conductivity, as a mean over directions, was summed with an added scattering rate η of 0.1 to 0.5 eV (a Lorentzian's half width), and fitted to 1/(ρ + aη) + cη. The result is the cells' mean ρ, and the extrapolation is our own. The atoms are at rest, so it leaves out phonons, as well as grain boundaries, surfaces, spin–orbit coupling and localisation beyond the cell.", "structures found by": "Three supercells of different shapes each had 200 Ta sites. In each, 24 random Ta atoms were replaced by Ir. Each cell was shaken and relaxed on the learned potential PET-MAD, and PBEsol then relaxed its atoms and its cell. The disorder is frozen in, and wasn't annealed. We didn't calculate whether the crystal would hold so much, or would hold it in this form, so a real film may instead have other defects, clusters or a second phase.", "our tests": "We compared about 680 of our results with about 3 defects for each 100 sites, in PBEsol, with the dilute limit by another method and program, which they needn't match exactly. In hosts with ample carriers, about 530 defects with no spin gave a median of 0.99 times that limit, with four fifths between 0.78 and 1.22 times, and all between 0.3 and 2.5. Another 70 weak scatterers, whose limit is under 5 µΩ·cm, gave 0.8 to 2.3 times, and 34 that were run with spin 0.2 to 1.9. In semimetals and other hosts with few carriers, 46 gave 0.1 to 3.3 times. That leaves out the cases that we call unresolved and ten whose guests lay in another place, and no larger amount was compared. The functionals share these errors, so their spread is no bound on them.", "lab check": "This method narrowly passed its lab check on crystals. r²SCAN (or PBEsol, for three with moments) was off by a factor of 1.32 on average, where our limit for passing is 1.35, against the measured residual resistivities of 21 crystals with 2 to 26% of vacancies or solutes. It gave 0.6 to 1.3 times the measured value, but 3.5 times for one nitride whose perfect crystal is unstable. It put in the right order all ten pairs that differ only in amount, and whose measured values differ by over 20%. None had interstitials or exchanged atoms, and none was of NiAl, TiN, Ru, Mo, Rh or Ir.", "results": {"r²SCAN": {"the residual resistivity, in µΩ·cm": 31.4, "the same from each cell alone, µΩ·cm": [27.9, 32.2, 34.0], "the same from η of 0.2 to 0.6 eV, µΩ·cm": 32.9, "the same for the perfect crystal, which should give zero, µΩ·cm": 0.0, "states at the Fermi level, per eV and atom": 0.8, "the perfect crystal's states there": 1.2}, "PBEsol": {"the residual resistivity, in µΩ·cm": 29.8, "the same from each cell alone, µΩ·cm": [25.7, 31.2, 32.6], "the same from η of 0.2 to 0.6 eV, µΩ·cm": 31.3, "the same for the perfect crystal, which should give zero, µΩ·cm": 0.0, "states at the Fermi level, per eV and atom": 0.85, "the perfect crystal's states there": 1.3}, "LDA": {"the residual resistivity, in µΩ·cm": 28.6, "the same from each cell alone, µΩ·cm": [24.5, 30.0, 31.2], "the same from η of 0.2 to 0.6 eV, µΩ·cm": 29.9, "the same for the perfect crystal, which should give zero, µΩ·cm": 0.0, "states at the Fermi level, per eV and atom": 0.85, "the perfect crystal's states there": 1.3}}, "the methods' range, as % of their mean": 9, "the resistivity over the number of defects for each 100 of all the sites, µΩ·cm": {"r²SCAN": 2.6, "PBEsol": 2.5, "LDA": 2.4}, "each element's rough share of the states at the Fermi level within the atoms' spheres, in r²SCAN, %": {"Ta": 93, "Ir": 7}, "the relaxed cells, in PBEsol": {"density, g/cm³": 17.8, "the perfect crystal's density, g/cm³": 17.1, "swelling over the perfect crystal with as many sites, % by volume (unsure by 0.5 points or more)": -3.1, "the largest principal strain of any cell against the perfect crystal, at equal volumes, % (unsure by up to 2 points)": 0.2, "rms move of the atoms from their sites, Å": 0.05, "shortest and typical distance from an atom of the first element to the nearest of the second, Å": {"Ir–Ir": [2.84, 3.08], "Ir–Ta": [2.67, 2.73], "Ta–Ta": [2.7, 2.79]}}, "the first cell": {"vectors, Å": [[-3.247, -6.467, -12.968], [3.246, -12.939, 6.486], [-14.578, -1.616, 4.853]], "atoms, Å": [["Ta", -9.74, -19.39, -3.25], ["Ta", -8.16, -17.78, -4.88], ["Ta", -6.49, -16.17, -6.5], ["Ta", -6.5, -19.4, -3.24], ["Ta", -4.89, -17.78, -4.9], ["Ta", -3.22, -16.15, -6.52], ["Ta", -1.59, -17.76, -4.9], ["Ta", -14.58, -14.59, -4.87], ["Ta", -14.56, -17.78, -1.65], ["Ta", -12.98, -16.15, -3.24], ["Ta", -11.34, -14.57, -4.88], ["Ta", -9.75, -12.95, -6.51], ["Ta", -8.15, -11.34, -8.11], ["Ta", -6.49, -9.73, -9.74], ["Ta", -4.84, -8.08, -11.34], ["Ta", -11.37, -17.8, -1.66], ["Ta", -8.14, -14.57, -4.89], ["Ta", -6.48, -12.96, -6.51], ["Ta", -4.84, -11.35, -8.12], ["Ta", -3.23, -9.72, -9.73], ["Ta", -8.14, -17.77, -1.64], ["Ta", -6.48, -16.16, -3.28], ["Ta", -4.83, -14.55, -4.9], ["Ta", -3.2, -12.98, -6.53], ["Ta", -1.58, -11.38, -8.1], ["Ta", -4.86, -17.79, -1.63], ["Ta", -3.2, -16.15, -3.27], ["Ta", -1.56, -14.51, -4.89], ["Ta", 0.01, -16.16, -3.28], ["Ta", -16.21, -9.72, -6.52], ["Ta", -14.62, -8.06, -8.11], ["Ta", -14.57, -11.34, -4.87], ["Ta", -13.01, -9.7, -6.49], ["Ta", -11.37, -8.1, -8.11], ["Ta", -12.97, -12.93, -3.23], ["Ta", -11.35, -11.33, -4.91], ["Ta", -8.13, -8.11, -8.1], ["Ta", -6.47, -6.46, -9.74], ["Ta", -12.97, -16.15, -0.02], ["Ta", -11.35, -14.57, -1.65], ["Ta", -9.75, -12.94, -3.26], ["Ta", -8.13, -11.33, -4.9], ["Ta", -6.45, -9.72, -6.49], ["Ta", -4.87, -8.08, -8.1], ["Ta", -3.21, -6.47, -9.76], ["Ta", -11.36, -17.81, 1.61], ["Ta", -9.75, -16.17, 0.02], ["Ta", -8.11, -14.55, -1.64], ["Ta", -6.49, -12.93, -3.27], ["Ta", -4.82, -11.32, -4.89], ["Ta", -3.19, -9.71, -6.51], ["Ta", -8.1, -17.77, 1.62], ["Ta", -6.49, -16.15, -0.02], ["Ta", -4.84, -14.54, -1.62], ["Ta", -3.21, -12.94, -3.28], ["Ta", -1.57, -11.31, -4.88], ["Ta", -3.23, -16.15, 0.01], ["Ta", -1.58, -14.52, -1.61], ["Ta", 0.02, -16.18, 0.01], ["Ta", -14.61, -8.11, -4.87], ["Ta", -12.97, -6.45, -6.49], ["Ta", -14.58, -11.27, -1.64], ["Ta", -12.99, -9.68, -3.23], ["Ta", -11.37, -8.11, -4.87], ["Ta", -9.73, -6.45, -6.49], ["Ta", -12.99, -12.95, 0.01], ["Ta", -11.37, -11.32, -1.64], ["Ta", -9.74, -9.7, -3.23], ["Ta", -8.12, -8.1, -4.89], ["Ta", -6.48, -6.47, -6.49], ["Ta", -4.82, -4.84, -8.12], ["Ta", -12.99, -16.13, 3.23], ["Ta", -11.37, -14.53, 1.63], ["Ta", -9.75, -12.93, 0.02], ["Ta", -8.12, -11.33, -1.62], ["Ta", -6.47, -9.7, -3.25], ["Ta", -4.81, -8.08, -4.87], ["Ta", -3.2, -6.51, -6.53], ["Ta", -9.77, -16.16, 3.26], ["Ta", -8.08, -14.56, 1.65], ["Ta", -6.48, -12.92, 0.01], ["Ta", -4.81, -11.3, -1.62], ["Ta", -3.19, -9.7, -3.25], ["Ta", -1.56, -8.06, -4.89], ["Ta", -4.85, -14.55, 1.66], ["Ta", -3.22, -12.94, 0.0], ["Ta", -1.57, -11.32, -1.6], ["Ta", -14.56, -11.3, 1.61], ["Ta", -1.61, -14.53, 1.63], ["Ta", 1.61, -14.55, 1.61], ["Ta", -16.17, -6.49, -3.22], ["Ta", -12.97, -6.46, -3.25], ["Ta", -11.38, -8.11, -1.6], ["Ta", -9.75, -6.49, -3.26], ["Ta", -8.11, -4.83, -4.86], ["Ta", -12.96, -12.92, 3.26], ["Ta", -11.39, -11.27, 1.64], ["Ta", -9.73, -9.69, 0.04], ["Ta", -8.09, -8.08, -1.61], ["Ta", -6.48, -6.48, -3.26], ["Ta", -4.85, -4.84, -4.85], ["Ta", -11.35, -14.54, 4.88], ["Ta", -9.75, -12.93, 3.26], ["Ta", -8.12, -11.3, 1.68], ["Ta", -6.46, -9.69, 0.01], ["Ta", -4.82, -8.05, -1.62], ["Ta", -1.63, -4.86, -4.84], ["Ta", -9.73, -16.15, 6.49], ["Ta", -8.07, -14.54, 4.87], ["Ta", -6.49, -12.93, 3.27], ["Ta", -4.84, -11.31, 1.67], ["Ta", -3.21, -9.71, 0.02], ["Ta", -1.62, -8.07, -1.63], ["Ta", -4.88, -14.53, 4.85], ["Ta", -1.61, -11.33, 1.64], ["Ta", 0.04, -9.69, -0.01], ["Ta", -1.64, -14.55, 4.84], ["Ta", 0.03, -12.93, 3.27], ["Ta", -12.94, -12.94, 6.47], ["Ta", -14.6, -4.84, -1.62], ["Ta", -14.54, -8.13, 1.61], ["Ta", -12.99, -6.52, -0.02], ["Ta", -11.35, -4.84, -1.63], ["Ta", -11.35, -8.1, 1.64], ["Ta", -9.75, -6.49, -0.01], ["Ta", -8.11, -4.84, -1.63], ["Ta", -6.46, -3.25, -3.24], ["Ta", -9.76, -9.7, 3.29], ["Ta", -8.1, -8.06, 1.67], ["Ta", -6.48, -6.47, 0.0], ["Ta", -4.82, -4.88, -1.63], ["Ta", -3.22, -3.2, -3.22], ["Ta", -11.33, -14.55, 8.13], ["Ta", -9.72, -12.92, 6.47], ["Ta", -8.07, -11.3, 4.9], ["Ta", -6.48, -9.69, 3.27], ["Ta", -4.86, -8.07, 1.64], ["Ta", -1.65, -4.9, -1.61], ["Ta", -8.1, -14.54, 8.11], ["Ta", -4.87, -11.33, 4.88], ["Ta", -3.23, -9.67, 3.27], ["Ta", -1.6, -8.1, 1.6], ["Ta", 0.01, -6.48, 0.0], ["Ta", -3.25, -12.93, 6.48], ["Ta", -1.64, -11.33, 4.84], ["Ta", 0.03, -9.7, 3.26], ["Ta", 0.04, -12.93, 6.46], ["Ta", 1.65, -11.32, 4.86], ["Ta", -14.59, -4.87, 1.62], ["Ta", -12.97, -6.5, 3.24], ["Ta", -11.35, -4.86, 1.62], ["Ta", -9.73, -3.26, 0.01], ["Ta", -12.92, -9.74, 6.46], ["Ta", -11.32, -8.1, 4.85], ["Ta", -8.11, -4.87, 1.65], ["Ta", -6.48, -3.24, -0.02], ["Ta", -11.3, -11.33, 8.12], ["Ta", -9.72, -9.72, 6.5], ["Ta", -8.14, -8.06, 4.86], ["Ta", -4.88, -4.87, 1.61], ["Ta", -3.23, -3.22, -0.02], ["Ta", -8.07, -11.32, 8.09], ["Ta", -4.91, -8.09, 4.86], ["Ta", -3.22, -6.48, 3.25], ["Ta", -1.63, -4.87, 1.61], ["Ta", 0.01, -3.24, 0.0], ["Ta", 0.01, -6.51, 3.26], ["Ta", -12.95, -3.23, 3.23], ["Ta", -12.94, -6.52, 6.49], ["Ta", -11.33, -4.88, 4.86], ["Ta", -9.72, -3.25, 3.25], ["Ta", -8.13, -1.6, 1.6], ["Ta", -8.12, -4.9, 4.85], ["Ta", -6.5, -3.24, 3.22], ["Ta", -4.86, -1.62, 1.6], ["Ta", -14.56, -20.99, -1.65], ["Ir", -1.61, -14.6, -8.15], ["Ir", -12.95, -12.95, -6.48], ["Ir", -12.96, -19.39, 0.01], ["Ir", -9.75, -16.18, -3.24], ["Ir", -14.52, -14.5, -1.61], ["Ir", -9.75, -9.72, -6.5], ["Ir", -1.64, -8.14, -8.14], ["Ir", 0.0, -12.92, -3.22], ["Ir", -6.48, -16.16, 3.25], ["Ir", 0.01, -12.91, 0.05], ["Ir", -14.6, -8.0, -1.63], ["Ir", -12.92, -9.78, -0.01], ["Ir", -3.2, -6.46, -3.29], ["Ir", -3.23, -12.92, 3.25], ["Ir", -13.01, -9.67, 3.24], ["Ir", -11.28, -11.35, 4.91], ["Ir", -3.23, -6.46, 0.03], ["Ir", -6.49, -12.95, 6.49], ["Ir", -9.76, -6.49, 3.23], ["Ir", -6.47, -6.47, 3.25], ["Ir", -1.62, -1.64, -1.62], ["Ir", -9.71, -12.92, 9.69], ["Ir", -6.49, -9.69, 6.48], ["Ir", -1.66, -8.1, 4.85]]}, "run_times": ["relaxations with the learned potential PET-MAD, and not DFT, 4 runs (200 atoms): 28 to 104 s each on 4 vCPUs (AMD EPYC).", "PBEsol relaxation, in VASP, 7 runs (200 atoms): 259 to 4,666 s each on 32 vCPUs (AMD EPYC).", "r²SCAN single point with optical matrix elements, in VASP, 6 runs (200 atoms): 2,255 to 5,974 s each on 32 vCPUs (AMD EPYC, Intel Xeon).", "PBEsol single point with optical matrix elements, in VASP, 6 runs (200 atoms): 925 to 4,169 s each on 32 vCPUs (AMD EPYC, Intel Xeon).", "LDA single point with optical matrix elements, in VASP, 6 runs (200 atoms): 1,363 to 4,246 s each on 32 vCPUs (AMD EPYC, Intel Xeon)."]}